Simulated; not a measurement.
{"material": "GaN with Sc on 50% of the cation sites, as a (0001) film at -3% biaxial strain", "series": ["GaN with n Sc on cation sites, in a cell of 48 formula units, as a film at -3% strain: the number n changes", "GaN with 24 Sc on cation sites, in a cell of 48 formula units, as a film: the strain changes"], "method": "Plane-wave PAW DFT in our DFT code, with static nuclei, in a neutral periodic cell of 48 formula units, Ga24Sc24N48. Structures were searched with the learned potential PET-MAD, which also proposed the steps, and relaxed on r²SCAN+rVV10's forces at the k-point (¼, ¼, ¼). Values in r²SCAN, PBEsol and LDA are each relaxed again in that functional, on its own lattice, and HSE06's are single points on the r²SCAN+rVV10 structures. Energies, gaps and charges are taken on four k-points that include Γ, after a search for lower electronic states, which also tries spin in the main method, and in the others if the gap is narrow. A gap is between the last filled and the first empty level there, a defect's included. The smooth cutoff is centred at 570 eV, or 510 eV in HSE06. The film is a bulk cell with no surfaces, whose plane is held at this strain from the same composition's stress-free wurtzite phase (positive is tensile). Its height is free. The cations are in one fixed quasi-random arrangement. Coordinations are Hoppe's effective ones, with their weighted bond lengths. The dopants' and vacancies' sites aren't searched again in the reversed state, so it can differ in energy. Uniform reversal is a climbing elastic band on which the columns of atoms along c are held in step. The atoms are otherwise free. A barrier is its top over the starting state. That top wasn't tested for a second unstable direction, so a lower way may lie beside it. The polarisation is half the charge that a reversal moves along c, by Berry phases. Those phases, and the images' and the reversed state's energies, are at (¼, ¼, ¼). The steepest slope is the field along c at which the band's own path would run downhill throughout. Nothing is relaxed in a field, so it only estimates the intrinsic coercive field. Real films switch by nuclei and moving walls, at lower fields. The free path holds no atoms, and its barrier depends on the cell's size. It was searched with PET-MAD, on which its way between the saddles rests. The other methods have only the saddle that is highest in the main one.", "known_errors": ["The checks against measurements give mean differences, for r²SCAN+rVV10 unless another method is named. Our marks were set beforehand. A value's is in brackets, and changes between compositions or stresses have to be within 50% of their size, with 80% going the right way.", "The polarisation, against the remanent one of AlScN, AlBN, AlYN, AlGdN, GaScN and ZnMgO films: 7% off on 15 values (mark 10%); the changes are 37% off; 6 of 6 go the right way. This met our marks.", "The steepest slope of a uniform reversal's energy against its polarisation, in stress-free cells, against alloy films' coercive fields: 4.0 times as large on 9 values (mark 50%). This missed our marks. In clamped AlScN it's 6 times. Films switch by nuclei and moving walls.", "That slope's relative changes, against those of coercive fields: the changes are 39% off; 12 of 14 go the right way. This met our marks.", "Barriers have no measured values. Other dopants weren't checked, nor the effects of vacancies.", "VASP's r²SCAN+rVV10 differs by 1% on 6 barriers (of 228 meV per formula unit on average).", "In undoped crystals, on 24 barriers (of 409 meV per formula unit on average), the differences from the RPA are 3% for r²SCAN+rVV10, 4% for r²SCAN, 8% for PBEsol, 4% for LDA and 2% for HSE06.", "The free path is searched twice, the second time harder, and the lower sound one is kept. ", "Our DFT code warns that the Berry phases' mesh is coarse, but 2×2×4 k-points changed 7 polarisations by 0.2% at most.", "Another quasi-random arrangement of the dopants changed 12 uniform barriers by 4% on average, and 19 meV per formula unit at most."], "starting_state": {"r²SCAN+rVV10": {"a_A": 3.282, "c_A": 5.326, "c_over_a": 1.623, "mean_u": 0.3805, "least_and_most_buckling_of_a_column_A": [0.54, 0.72], "volume_per_cation_site_A3": 24.83, "by_element": {"Ga": {"coordination": 4.0, "bond_A": 1.95, "bader_charge_e": 1.64}, "Sc": {"coordination": 4.0, "bond_A": 2.064, "bader_charge_e": 1.87}, "N": {"coordination": 3.9, "bond_A": 1.999, "bader_charge_e": -1.76}}, "mean_stress_in_the_plane_GPa": -7.0}, "gap_eV": {"r²SCAN+rVV10": 3.4, "HSE06": 4.23}}, "uniform_reversal": {"by the layered hexagonal structure": {"motion": "Each buckled layer flattens, and buckles the other way.", "barrier_meV_per_formula_unit": {"r²SCAN+rVV10": 365.6, "r²SCAN": 380.4, "PBEsol": 346.2, "LDA": 336.1, "HSE06": 377.7}, "polarisation_uC_per_cm2": {"r²SCAN+rVV10": 120.3, "r²SCAN": 121.0, "PBEsol": 120.7, "LDA": 121.5}, "steepest_slope_as_a_field_there_and_back_MV_per_cm": {"r²SCAN+rVV10": [26.9, 26.4], "r²SCAN": [27.7, 27.1], "PBEsol": [26.3, 25.6], "LDA": [29.1, 28.5]}, "reversed_state's_energy_meV_per_formula_unit": {"r²SCAN+rVV10": 0.9, "r²SCAN": 0.8, "PBEsol": 0.6, "LDA": 0.7}, "r²SCAN+rVV10": {"anions'_mean_travel_against_the_cations_A": 1.273, "effective_charge_of_an_anion_over_that_travel_e": -2.93, "images": {"charge_switched_uC_per_cm2": [0.0, 2.2, 7.7, 19.5, 44.6, 80.5, 120.1, 157.1, 191.8, 218.7, 232.2, 238.2, 240.7], "energy_meV_per_formula_unit": [0.0, 5.7, 28.7, 75.5, 173.0, 304.2, 364.9, 311.3, 188.0, 84.3, 32.1, 7.5, 0.9], "largest_force_left_eV_per_A": 0.05}}, "top": {"r²SCAN+rVV10": {"a_A": 3.282, "c_A": 4.887, "c_over_a": 1.489, "mean_u": 0.4999, "least_and_most_buckling_of_a_column_A": [0.0, 0.01], "volume_per_cation_site_A3": 22.79, "by_element": {"Ga": {"coordination": 3.1, "bond_A": 1.84, "bader_charge_e": 1.66}, "Sc": {"coordination": 3.8, "bond_A": 2.018, "bader_charge_e": 1.86}, "N": {"coordination": 3.2, "bond_A": 1.91, "bader_charge_e": -1.76}}, "mean_stress_in_the_plane_GPa": -33.6}, "gap_eV": {"r²SCAN+rVV10": 2.06, "HSE06": 2.82}}}}, "lowest_free_path_found": {"search": "PET-MAD relaxed 10 paths, towards 1 reversed state. The one that was kept, by its r²SCAN+rVV10 top, began as the route by the layered hexagonal structure, taken by single columns. It has 21 high summits in PET-MAD, of which r²SCAN+rVV10 refined 1.", "barrier_meV_per_formula_unit": {"r²SCAN+rVV10": 82.0, "r²SCAN": 77.0, "PBEsol": 75.5, "LDA": 80.0, "HSE06": 73.5}, "r²SCAN+rVV10": {"barrier_eV_per_cell": 3.94, "barrier_over_the_lowest_uniform_one": 0.22, "columns_at_the_top": {"under a fifth of the way": 13, "on their way": 1, "over four fifths of the way": 10}}, "top": {"r²SCAN+rVV10": {"a_A": 3.282, "c_A": 5.427, "c_over_a": 1.654, "mean_u": 0.4802, "least_and_most_buckling_of_a_column_A": [-0.77, 0.76], "volume_per_cation_site_A3": 25.31, "by_element": {"Ga": {"coordination": 3.9, "bond_A": 1.94, "bader_charge_e": 1.64}, "Sc": {"coordination": 4.0, "bond_A": 2.06, "bader_charge_e": 1.87}, "N": {"coordination": 3.8, "bond_A": 1.991, "bader_charge_e": -1.76}}, "mean_stress_in_the_plane_GPa": -8.0}, "gap_eV": {"r²SCAN+rVV10": 3.03, "HSE06": 3.8}}}, "changes": {"from": "GaN with Sc on 50% of the cation sites, as a (0001) film at 0% biaxial strain", "the barrier to uniform reversal by the layered hexagonal structure, in meV per formula unit": {"r²SCAN+rVV10": 192.7, "r²SCAN": 191.7, "PBEsol": 188.4, "LDA": 189.8, "HSE06": 194.5, "methods_agree_on_the_sign": "yes"}, "the barrier on the lowest free path found, in meV per formula unit": {"r²SCAN+rVV10": 17.3, "r²SCAN": 12.4, "PBEsol": 15.2, "LDA": 20.8, "HSE06": 10.3, "methods_agree_on_the_sign": "yes"}, "the polarisation that reverses by the layered hexagonal structure, in μC/cm²": {"r²SCAN+rVV10": 19.6, "r²SCAN": 18.1, "PBEsol": 19.7, "LDA": 22.1, "methods_agree_on_the_sign": "yes"}}, "r²SCAN+rVV10_structure_at_the_top_by_the_layered_hexagonal_structure": {"cell_A": [[9.845, 0.0, 0.0], [0.0, 11.367, 0.0], [0.0, 0.0, 9.775]], "fractional_positions": {"Ga": "0.0180 0.0107 0.9577; 0.1608 0.2416 0.9692; 0.0106 0.0031 0.4793; 0.1612 0.2469 0.4716; 0.9891 0.1793 0.7135; 0.1479 0.4144 0.7205; 0.9975 0.6618 0.2080; 0.9828 0.4932 0.4630; 0.9881 0.6548 0.7294; 0.3462 0.1752 0.2162; 0.4844 0.4209 0.2178; 0.5109 0.2549 0.4777; 0.5233 0.9169 0.2142; 0.5241 0.9159 0.7257; 0.8296 0.2438 0.9955; 0.6928 0.9987 0.4730; 0.8295 0.2472 0.4500; 0.6724 0.1627 0.7310; 0.8241 0.4115 0.7186; 0.6585 0.4971 0.9773; 0.8536 0.9035 0.2142; 0.6637 0.5001 0.4659; 0.8297 0.7449 0.4723; 0.6645 0.6633 0.7237", "Sc": "0.9991 0.1564 0.2269; 0.1523 0.4033 0.2216; 0.9826 0.4852 0.9719; 0.1435 0.7670 0.9698; 0.1883 0.9293 0.2250; 0.1427 0.7558 0.4683; 0.1838 0.9296 0.7147; 0.3627 0.0121 0.9688; 0.5082 0.2624 0.9665; 0.3635 0.0146 0.4704; 0.3358 0.1792 0.7204; 0.5002 0.4241 0.7177; 0.3119 0.4996 0.9653; 0.4925 0.7444 0.9642; 0.3188 0.6678 0.2223; 0.3184 0.4918 0.4729; 0.4987 0.7520 0.4768; 0.3138 0.6714 0.7168; 0.6991 0.9934 0.9696; 0.6583 0.1560 0.2208; 0.8136 0.4167 0.2244; 0.8302 0.7422 0.9661; 0.6597 0.6699 0.2221; 0.8582 0.9112 0.7187", "N": "0.0055 0.9872 0.2274; 0.1777 0.2289 0.2330; 0.9941 0.1654 0.4595; 0.1407 0.4090 0.4503; 0.0173 0.0217 0.7100; 0.1501 0.2563 0.7078; 0.9950 0.1686 0.9809; 0.1532 0.3985 0.9918; 0.9860 0.5032 0.2033; 0.1469 0.7582 0.2232; 0.9813 0.6523 0.4780; 0.1826 0.9329 0.4690; 0.9864 0.4915 0.7322; 0.1352 0.7587 0.7149; 0.9975 0.6543 0.9595; 0.1842 0.9401 0.9708; 0.3751 0.0160 0.2226; 0.4979 0.2637 0.2040; 0.3393 0.1890 0.4900; 0.5031 0.4160 0.4893; 0.3667 0.0046 0.7173; 0.5201 0.2520 0.7395; 0.3298 0.1824 0.9467; 0.4929 0.4350 0.9462; 0.3226 0.4948 0.2241; 0.4845 0.7611 0.2226; 0.3165 0.6681 0.4755; 0.5330 0.9206 0.4781; 0.3075 0.4966 0.7142; 0.5033 0.7486 0.7179; 0.3096 0.6735 0.9632; 0.5259 0.9117 0.9615; 0.6928 0.9817 0.2100; 0.8277 0.2451 0.2267; 0.6663 0.1616 0.4581; 0.8226 0.4103 0.4583; 0.6855 0.0019 0.7325; 0.8261 0.2515 0.7183; 0.6706 0.1613 0.9923; 0.8057 0.4024 0.9847; 0.6403 0.4992 0.2357; 0.8405 0.7461 0.2057; 0.6700 0.6640 0.4528; 0.8520 0.9091 0.4860; 0.6761 0.5056 0.7071; 0.8259 0.7375 0.7330; 0.6589 0.6547 0.9923; 0.8774 0.9095 0.9477"}}, "run_times": ["one route's r²SCAN+rVV10 relaxations and elastic bands in our DFT code, with starts and steps from PET-MAD (96 atoms): 825 s on 8 vCPUs (AMD EPYC).", "a search for paths with PET-MAD, and its r²SCAN+rVV10 saddles in our DFT code, 2 runs (96 atoms): 3,692 to 3,818 s each on 16 vCPUs (AMD EPYC, Intel Xeon).", "r²SCAN+rVV10 single points in our DFT code, with a search for lower electronic states and Bader charges (96 atoms): 462 s on 16 vCPUs (AMD EPYC 9755).", "the phases, bands and saddle relaxed again in r²SCAN, in our DFT code, with steps from PET-MAD (96 atoms): 774 s on 8 vCPUs (AMD EPYC).", "r²SCAN single points in our DFT code, with a search for lower electronic states (96 atoms): 214 s on 16 vCPUs (Intel Xeon).", "the phases, bands and saddle relaxed again in PBEsol, in our DFT code, with steps from PET-MAD (96 atoms): 548 s on 8 vCPUs (AMD EPYC).", "PBEsol single points in our DFT code, with a search for lower electronic states (96 atoms): 40 s on 16 vCPUs (AMD EPYC).", "the phases, bands and saddle relaxed again in LDA, in our DFT code, with steps from PET-MAD (96 atoms): 723 s on 8 vCPUs (AMD EPYC).", "LDA single points in our DFT code, with a search for lower electronic states (96 atoms): 57 s on 16 vCPUs (Intel Xeon).", "HSE06 single points in our DFT code, with a search for lower electronic states (96 atoms): 1,790 s on 16 vCPUs (AMD EPYC 9755).", "r²SCAN+rVV10 single points in our DFT code, with a search for lower electronic states and Berry phases (96 atoms): 835 s on 16 vCPUs (Intel Xeon).", "r²SCAN single points in our DFT code, with a search for lower electronic states and Berry phases (96 atoms): 327 s on 16 vCPUs (AMD EPYC).", "PBEsol single points in our DFT code, with a search for lower electronic states and Berry phases (96 atoms): 92 s on 16 vCPUs (AMD EPYC).", "LDA single points in our DFT code, with a search for lower electronic states and Berry phases (96 atoms): 90 s on 16 vCPUs (AMD EPYC)."]}